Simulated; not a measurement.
{"formula": "C7H9N3O", "space_group": "P2_1/c", "property": "Bader charges", "method": {"name": "r²SCAN+rVV10, with Bader's analysis of the density", "program": "our DFT code", "known_error": "In our tests on over 100 crystals, our DFT code's and VASP's mean charges of an element differed by 0.01 e in the median, and by about 0.3 e at most, in perchlorates, where our DFT code's match a calculation with all the electrons."}, "notes": ["Sites are numbered by element in the order of the structure's list, and are given only where an element's atoms differ by 0.05 e or more.", "A Bader charge is not an oxidation state: in a salt it's usually smaller, and in an alloy it also counts how the atoms share the space.", "Our own script averages the atoms' charges, and gives any maximum of the density on a bond between two like atoms of a non-metal or metalloid to those atoms.", "The remaining notes are on the crystal's structure and ground state.", "In a crystal of molecules, the gap in r²SCAN+rVV10 was typically 35 to 45% narrower than by G₀W₀ in our tests."], "caution": "The crystal's structure or ground state is in some doubt; see the notes after the results.", "structure": {"cell": {"a": 5.051, "b": 14.101, "c": 10.047, "beta": 105.04}, "sites": [["C", "4e", 0.0112, 0.0476, 0.1905], ["C", "4e", 0.0293, 0.6926, 0.4614], ["C", "4e", 0.0751, 0.2228, 0.5055], ["C", "4e", 0.1204, 0.1357, 0.1469], ["C", "4e", 0.3361, 0.191, 0.5804], ["C", "4e", 0.3822, 0.1665, 0.2189], ["C", "4e", 0.4895, 0.2508, 0.1867], ["H", "4e", 0.0448, 0.678, 0.0758], ["H", "4e", 0.2342, 0.6724, 0.5189], ["H", "4e", 0.2521, 0.1288, 0.8715], ["H", "4e", 0.3091, 0.541, 0.4883], ["H", "4e", 0.3234, 0.069, 0.4687], ["H", "4e", 0.3373, 0.061, 0.7572], ["H", "4e", 0.3063, 0.7267, 0.7578], ["H", "4e", 0.3786, 0.5834, 0.8972], ["H", "4e", 0.5016, 0.1225, 0.3013], ["O", "4e", 0.1119, 0.0096, 0.3046], ["N", "4e", 0.2087, 0.509, 0.3984], ["N", "4e", 0.3518, 0.0675, 0.8601], ["N", "4e", 0.4302, 0.1052, 0.5532]], "relaxed_in": "r²SCAN+rVV10", "starting_structure": "a measured one from the Crystallography Open Database"}, "values": {"mean_charges_e": {"C": 0.25, "H": 0.28, "O": -1.27, "N": -1.0}, "charges_of_unlike_sites_e": {"C1": 1.46, "C2": -0.06, "C3": -0.04, "C4": -0.02, "C5": 0.51, "C6": -0.04, "C7": -0.04, "H1": 0.05, "H2": 0.06, "H3": 0.39, "H4": 0.49, "H5": 0.49, "H6": 0.42, "H7": 0.05, "H8": 0.48, "H9": 0.06, "N1": -0.94, "N2": -0.73, "N3": -1.34}, "mean_basin_volumes_Å3": {"C": 9.8, "H": 4.6, "O": 18.1, "N": 14.2}}, "ground_state": {"method": "r²SCAN+rVV10", "program": "our DFT code", "energy_above_hull_meV_per_atom": 180, "magnetic_order": "none"}, "notes_on_the_results": {"notes": ["The remaining notes are on the crystal's structure and ground state.", "Its volume ends 6% smaller and its cell's a ends 7% shorter than in the measured structure from which it began. The calculation leaves out thermal and zero-point expansion."]}, "run_times": {"this_property": ["Our DFT code, r²SCAN+rVV10 single point with Bader charges (80 atoms, 60 k-points): 50 s on 16 vCPUs (Intel Xeon)."]}}